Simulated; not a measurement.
{"formula": "MgAl5", "space_group": "Amm2", "property": "optical response and colour of a metal", "method": {"name": "r²SCAN", "program": "dft", "known_error": "In our tests on 21 metals, its reflectance near 633 nm missed the measured one by 4 percentage points in the median, but by 19 to 28 in copper, TiN and AuAl₂, and in an earlier test by 38 in VN."}, "notes": ["The spectrum is that of independent particles, without local fields or spin–orbit coupling. The free electrons' damping isn't calculated, but taken as 0.1 eV. The transitions between bands are smeared by 0.1 eV, and their lifetimes, which would smooth peaks and dips, are left out.", "A reflectance is a flat surface's at normal incidence, and the colour is that of its mirror reflection in daylight. They and ε are means over polarisations. The film is free-standing and has that mean ε, and the sunlight is AM1.5G. The sphere is far smaller than the wavelength, and a value for a range is a mean over photon energy.", "The lowest plasmon is taken as the first energy at which ε₁ rises through zero with an ε₂ under 2, or under 5 if that zero is sharp. The strongest peak of energy loss can lie far higher. Over 8 eV ε₁ often grazes zero, so the plasmon can be many eV wide, and another zero could have counted. Its energy hasn't been tested against measurement."], "caution": "The crystal's structure or ground state is in some doubt; see the notes after the results.", "structure": {"cell": {"a": 4.737, "b": 2.863, "c": 14.944}, "sites": [["Mg", "2a", 0, 0, 0], ["Al", "2a", 0, 0, 0.3299], ["Al", "2a", 0, 0, 0.6706], ["Al", "2b", 0.5, 0, 0.1135], ["Al", "2b", 0.5, 0, 0.4396], ["Al", "2b", 0.5, 0, 0.7776]], "relaxed_in": "r²SCAN", "starting_structure": "a calculated one from the Alexandria database"}, "values": {"unscreened_plasma_energy_of_free_electrons_eV": 9.95, "least_unscreened_plasma_energy_over_polarisations_eV": 9.43, "polarisation_of_plasmon_and_onset": "along a", "lowest_plasmon_eV": 15.1, "interband_onset_eV": null, "reflectance_percent": {"450 nm": 92, "550 nm": 92, "633 nm": 92, "650 nm": 92}, "permittivity_at_633_nm": {"ε1": -55, "ε2": 19}, "interband_ε2": {"0.5 eV": 175, "0.75 eV": 120, "1 eV": 115, "1.25 eV": 60, "1.5 eV": 36, "2 eV": 16, "3 eV": 4.7, "5 eV": 1.0}, "plasmonic_quality_−ε1/ε2_at_633_nm": 2.9, "colour_CIELAB": {"L*": 97, "a*": 0, "b*": 0, "C*": 0}, "sunlight_absorbed_by_an_opaque_piece_percent": 8, "daylight_through_a_10_nm_film_percent": 9, "width_of_hyperbolic_range_eV": 0.0, "absorption_of_a_small_sphere_in_water_um2_per_um3": {"400 to 700 nm": 2.3, "700 to 1350 nm": 0.64}, "mean_interband_ε2_from_800_to_2500_nm": 94}, "ground_state": {"method": "r²SCAN", "program": "dft", "energy_above_hull_meV_per_atom": 57, "magnetic_order": "none"}, "notes_on_the_results": {"notes": ["The free electrons' plasma energy is 9.95 eV (10.6 along a, 9.8 along b and 9.4 along c). The plasmon is given for light polarised along a, where the crystal conducts best. With the transitions between bands, the lowest plasmon lies at 15.10 eV, where that polarisation's ε₁ rises through zero and ε₂, with the free electrons' part, is 0.05.", "For light polarised along a, the ε₂ of the transitions between bands is already over 1 at 0.3 eV, the lowest energy that is looked at, so no onset is given. A clear window, in which it stays under 1 just above the plasmon, is looked for only where the plasmon lies under 5 eV.", "At 633 nm, depending on the polarisation, it reflects 93% along a, 92% along b and 90% along c, a contrast of 3 points.", "The absorption of a small sphere of it in water has no strong, clear peak between 0.5 and 5 eV, but rises to 26 μm² per μm³ by 5 eV. The sphere's plasmon needs ε₁ near −3.5 and a small ε₂.", "The remaining notes are on the crystal's structure and ground state.", "Only estimates put some other structures of this formula higher, so one may still be lower. They rest on stored DFT results in the DFT code's r²SCAN+rVV10, shifted by a fit to the scale of the DFT code's r²SCAN. Only the shift depends on structures that a learned potential relaxed."]}, "run_times": {"this_property": ["r²SCAN single point with independent-particle optics (6 atoms, 540 k-points, 270-point k-mesh for the optics, 46 bands, k·p interpolation between the k-points): 58 s on 4 vCPUs (Intel Xeon)."]}}